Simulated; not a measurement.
{"formula": "TlCu2SnCl8", "space_group": "P-1", "property": "relaxed structure and formation energy", "method": {"name": "r²SCAN+rVV10", "program": "our DFT code"}, "notes": ["The values with spin–orbit coupling rest on a further run, with no atom moved and the spins started along c. All the others leave it out. In our tests on six compounds, our DFT code and VASP differed by 0.01 eV per atom on average in the coupling's effect on the formation energy.", "The hull is built from a list of measured and predicted phases of these elements, in the same method. Most of those were relaxed by a learned potential and then loosely by DFT, which in a few left the potential's cell as it was.", "In our tests the cohesive energies of 22 transition metals missed by 0.4 eV per atom on average, and a compound carries its elements' errors in proportion.", "Without spin–orbit coupling, which lowers free atoms of Tl, Pb, Bi and Po, the cohesive energy is too high.", "A label such as Cl1 counts that element's sites, in the structure's order.", "The formation energy is relative to hcp Tl, fcc Cu, grey Sn and Cl₂ molecules.", "Our list of phases has no other structure of this formula, so none was compared.", "r²SCAN binds monovalent Cu in halides too weakly against divalent Cu and the metal, by 0.3 to 0.5 eV for each Cu atom in our tests against measurement. So it makes the real CuCl, CuBr and CuI unstable, and halides with less Cu too stable.", "Its gap is called direct or indirect in the zone of the magnetic cell, which is twice as large as the crystal's primitive cell and folds its bands.", "Without a U, the gap in r²SCAN+rVV10 of a compound with moments on an open d shell can be several times too narrow.", "r²SCAN+rVV10 can choose the wrong magnetic order, or give one to a crystal that really has none."], "structure": {"cell": {"a": 6.064, "b": 6.462, "c": 8.274, "alpha": 73.42, "beta": 80.11, "gamma": 84.78}, "sites": [["Tl", "1a", 0, 0, 0], ["Cu", "2i", 0.4779, 0.5243, 0.8168], ["Sn", "1g", 0, 0.5, 0.5], ["Cl", "2i", 0.0872, 0.5214, 0.7803], ["Cl", "2i", 0.1659, 0.8391, 0.3595], ["Cl", "2i", 0.3623, 0.301, 0.4485], ["Cl", "2i", 0.5115, 0.7674, 0.9639]], "relaxed_in": "r²SCAN+rVV10", "before_relaxation": {"source": "a calculated one from the Alexandria database", "space_group": "P-1", "cell": {"a": 6.275, "b": 6.967, "c": 8.673, "alpha": 70.57, "beta": 81.81, "gamma": 84.11}, "sites": [["Tl", "1a", 0, 0, 0], ["Cu", "2i", 0.4939, 0.5193, 0.8211], ["Sn", "1g", 0, 0.5, 0.5], ["Cl", "2i", 0.1223, 0.4817, 0.7705], ["Cl", "2i", 0.1555, 0.8263, 0.3648], ["Cl", "2i", 0.3481, 0.3128, 0.432], ["Cl", "2i", 0.4851, 0.7572, 0.957]]}}, "values": {"formation_energy_eV_per_atom": -1.016, "energy_above_hull_meV_per_atom": 35, "cohesive_energy_eV_per_atom": 3.06, "band_gap_eV": 0.42, "gap_is_direct": false, "least_direct_gap_eV": 0.44, "density_g_per_cm3": 3.98, "volume_Å3_per_atom": 25.48, "magnetic_order": "antiferromagnetic", "kind_of_order_is_decided_in_this_method": true, "net_moment_μB_per_formula_unit": 0.0, "formation_energy_with_spin_orbit_eV_per_atom": -0.999, "band_gap_with_spin_orbit_eV": 0.42, "dimensions_of_bonding": 3, "is_polar": false, "nearest_neighbours_Å": {"Cu–Cl": 2.22, "Sn–Cl": 2.39, "Tl–Cl": 3.16}, "neighbours": {"Tl": "8 Cl at 3.16 to 3.53 Å [2 more Cl at 3.97 Å]", "Cu": "4 Cl at 2.22 to 2.44 Å [CuCl₄, with angles of 96 to 146°]", "Sn": "6 Cl (2 at 2.39, 2 at 2.48 and 2 at 2.51 Å) [SnCl₆ octahedron]", "Cl1": "1 Cu at 2.44 Å, 1 Sn at 2.51 Å (Cu–Cl–Sn 119°) and 1 Tl at 3.38 Å", "Cl2": "1 Sn at 2.39 Å and 1 Tl at 3.16 Å (Sn–Cl–Tl 106°)", "Cl3": "1 Cu at 2.26 Å and 1 Sn at 2.48 Å (Cu–Cl–Sn 106°)", "Cl4": "2 Cu at 2.22 and 2.29 Å (84° apart) and 2 Tl at 3.33 and 3.53 Å"}, "shortest_distances_of_other_pairs_Å": {"Cu–Cu": 3.01, "Cu–Sn": 3.77}, "lowest_mixture_of_other_formulas": [{"formula": "Cu2SnCl6", "space_group": "R3", "share_of_atoms": 0.375, "formation_energy_eV_per_atom": -0.957, "structure_is_by_analogy": true}, {"formula": "Tl2SnCl6", "space_group": "Fm-3m", "share_of_atoms": 0.375, "formation_energy_eV_per_atom": -1.31, "structure_is_from": "the Materials Project"}, {"formula": "CuCl2", "space_group": "C2/m", "share_of_atoms": 0.25, "formation_energy_eV_per_atom": -0.804, "structure_is_from": "the Materials Project"}], "energy_above_that_mixture_meV_per_atom": 35}, "notes_on_the_results": {"notes": ["DFT reaches this structure both by itself and after a learned potential has taken the relaxation's first steps. No distortion of lower symmetry was looked for, except any that an order of spins or orbitals brings, so the crystal may be unstable against one.", "Through its 8 Cl, Tl shares edges with 2 Tl, 2 Cu and 2 Sn, and corners with 6 Cu. Through its 4 Cl, Cu shares edges with 1 Tl and 1 Cu, and corners with 3 Tl and 2 Sn. Through its 6 Cl, Sn shares edges with 2 Tl, and corners with 4 Cu.", "Spin–orbit coupling changes the gap by at most a third, and on average narrows the direct gaps by under a third of the least one, so the bands are taken not to be inverted by it."], "on_the_method": {"known_error": "On compounds with a large volume per atom in our tests, it missed measured formation enthalpies by 0.06 eV per atom and volumes by 1.7% on average. Its competing phases and elements may have used any of our builds. Put on one zero, their energies agreed within 0.13 meV per atom in nine of ten, but about one magnetic run in fifty ended in another state."}}, "run_times": {"relaxation_and_ground_state": ["The learned potential PET-MAD, first guess at the structure, which DFT may not use (12 atoms): 13 s on 4 vCPUs (AMD EPYC).", "Our DFT code, r²SCAN+rVV10 single point, 34 runs: from 6 s (12 atoms, 72 k-points, light settings) to 38 s (12 atoms, 144 k-points, spin-polarised) on 16 vCPUs (Intel Xeon), summing to 11 min.", "Our DFT code, r²SCAN+rVV10 relaxation, 6 runs (spin-polarised): from 15 s (12 atoms, 32 k-points, 2 steps) to 88 s (24 atoms, 72 k-points, 5 steps) on 16 vCPUs (Intel Xeon), summing to 4.5 min.", "Our DFT code, r²SCAN+rVV10 single point with band energies, 3 runs (24 atoms, spin-polarised): from 32 s (24 k-points, bands at 14 k-points) to 1.8 min (72 k-points, bands at 61 k-points) on 16 vCPUs (Intel Xeon), summing to 4.0 min.", "Our DFT code, r²SCAN+rVV10+SOC single point with band energies, 2 runs (24 atoms, 24 k-points): 99 s (bands at 14 k-points) and 1.7 min (with a search for the band edges over many further k-points) on 16 vCPUs (Intel Xeon).", "Together these used 6.0 vCPU-hours."]}}